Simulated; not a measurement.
{"series": "X–H + H′₂ → X–H′ + HH′ (X is the site's own atom), at the dangling bond that H152 leaves in a stack of Si₃N₄ on the polar faces of Al₀.₂₅Ga₀.₇₅N, and in stacks of the same bonding, by the channel's share of Al", "what_changes": "the channel's share of Al", "about": "These values are gathered from the members' own records, and the series may have further members that aren't given here. A pair of members is compared in the methods that have both. The methods disagree on it if two put it in opposite orders, each by more than any stated margin, and it's otherwise too close to tell if one is within that margin. Signs are counted likewise. A percentage is null where the mean size is within the margin. Agreement between methods doesn't show that they're right.", "quantities": [{"quantity": "the barrier from the start, in eV", "methods_and_checks": ["Plane-wave PAW DFT, with waves that fade out about a cutoff of 510 eV and end at 561, the one k-point (¼, ¼, ¼) and 0.01 eV of Gaussian smearing. A learned potential proposed each route, and r²SCAN and HSE06 each relaxed its ends and its elastic band, unless a member's note says otherwise. The other hybrids are single points on HSE06's path, and the other functionals on r²SCAN's. Each member has its own lowest route, so the partner atoms can differ, as well as what the series changes. A route has a start and an end. Each is this route's own local minimum, with the reactants or the products side by side, and their lowest form can lie well under it. Against 10 measured activation energies of H₂'s reaction with dangling bonds and of the H's loss, with zero-point terms, HSE06 was 0.35 eV off on average (16% of their size). That missed our marks, but beat predicting no change between like cases. The others' mean misses were: HISS 0.36 eV (17%), r²SCAN 0.39 eV (18%). At the Si and Ge of a channel, its barriers counted from H₂ in the gas were on average 0.33 eV too low (21%), and its energies to free an H atom 0.48 eV too high (18%). Some of the measured barriers count from H₂ dissolved in the oxide, which could move that first error by 0.1 eV (6%) either way. Those are all in Si, SiGe, SiC or SiO₂, and no other material's, passivant's or step's energy was checked."], "members": [{"member": "0%: a dangling bond on N, backed by two Si and one Ga, with GaN", "HSE06": 2.94, "HISS": 3.1, "r²SCAN": 2.96, "r²SCAN+rVV10": 2.96, "RPBE": 2.89}, {"member": "25%: a dangling bond on N, backed by two Si and one Ga, with Al₀.₂₅Ga₀.₇₅N", "note": "In HSE06 and r²SCAN the program warned that an end may lie above its minimum, which would make the barrier from it too low. In HSE06 the path passes a well of at least 1.41 eV, so it is more than one step, and only one of its tops was climbed. In HSE06 the path dips at least 0.94 eV under its start on that side of the top, so the barrier from that dip is higher. In r²SCAN the path passes a well of at least 1.35 eV, so it is more than one step, and only one of its tops was climbed. In r²SCAN the path dips at least 0.97 eV under its start on that side of the top, so the barrier from that dip is higher.", "HSE06": 1.67, "HISS": 1.87, "r²SCAN": 1.62, "r²SCAN+rVV10": 1.61, "RPBE": 1.48}], "agreement": {"margin": 0.05, "all methods": {"on_each_member's_sign": {"agree": 2, "disagree": 0}, "on_each_pair's_order": {"agree": 1, "disagree": 0}}, "HISS against HSE06": {"on_each_member's_sign": {"agree": 2, "disagree": 0}, "on_each_pair's_order": {"agree": 1, "disagree": 0}, "mean_difference": 0.18, "mean_absolute_difference_as_percent_of_the_mean_size": 7.8, "mean_absolute_difference_in_changes_between_members_as_percent_of_their_mean_size": 3.1}, "r²SCAN against HSE06": {"on_each_member's_sign": {"agree": 2, "disagree": 0}, "on_each_pair's_order": {"agree": 1, "disagree": 0}, "mean_difference": -0.015, "mean_absolute_difference_as_percent_of_the_mean_size": 1.5, "mean_absolute_difference_in_changes_between_members_as_percent_of_their_mean_size": 5.5}, "r²SCAN+rVV10 against HSE06": {"on_each_member's_sign": {"agree": 2, "disagree": 0}, "on_each_pair's_order": {"agree": 1, "disagree": 0}, "mean_difference": -0.02, "mean_absolute_difference_as_percent_of_the_mean_size": 1.7, "mean_absolute_difference_in_changes_between_members_as_percent_of_their_mean_size": 6.3}, "RPBE against HSE06": {"on_each_member's_sign": {"agree": 2, "disagree": 0}, "on_each_pair's_order": {"agree": 1, "disagree": 0}, "mean_difference": -0.12, "mean_absolute_difference_as_percent_of_the_mean_size": 5.2, "mean_absolute_difference_in_changes_between_members_as_percent_of_their_mean_size": 11.0}}}, {"quantity": "the reverse barrier, in eV", "methods_and_checks": ["Plane-wave PAW DFT, with waves that fade out about a cutoff of 510 eV and end at 561, the one k-point (¼, ¼, ¼) and 0.01 eV of Gaussian smearing. A learned potential proposed each route, and r²SCAN and HSE06 each relaxed its ends and its elastic band, unless a member's note says otherwise. The other hybrids are single points on HSE06's path, and the other functionals on r²SCAN's. Each member has its own lowest route, so the partner atoms can differ, as well as what the series changes. A route has a start and an end. Each is this route's own local minimum, with the reactants or the products side by side, and their lowest form can lie well under it. Against 10 measured activation energies of H₂'s reaction with dangling bonds and of the H's loss, with zero-point terms, HSE06 was 0.35 eV off on average (16% of their size). That missed our marks, but beat predicting no change between like cases. The others' mean misses were: HISS 0.36 eV (17%), r²SCAN 0.39 eV (18%). At the Si and Ge of a channel, its barriers counted from H₂ in the gas were on average 0.33 eV too low (21%), and its energies to free an H atom 0.48 eV too high (18%). Some of the measured barriers count from H₂ dissolved in the oxide, which could move that first error by 0.1 eV (6%) either way. Those are all in Si, SiGe, SiC or SiO₂, and no other material's, passivant's or step's energy was checked."], "members": [{"member": "0%: a dangling bond on N, backed by two Si and one Ga, with GaN", "HSE06": 2.94, "HISS": 3.1, "r²SCAN": 2.96, "r²SCAN+rVV10": 2.96, "RPBE": 2.89}, {"member": "25%: a dangling bond on N, backed by two Si and one Ga, with Al₀.₂₅Ga₀.₇₅N", "note": "In HSE06 and r²SCAN the program warned that an end may lie above its minimum, which would make the barrier from it too low. In HSE06 the path passes a well of at least 1.41 eV, so it is more than one step, and only one of its tops was climbed. In HSE06 the path dips at least 0.94 eV under its start on that side of the top, so the barrier from that dip is higher. In r²SCAN the path passes a well of at least 1.35 eV, so it is more than one step, and only one of its tops was climbed. In r²SCAN the path dips at least 0.97 eV under its start on that side of the top, so the barrier from that dip is higher.", "HSE06": 1.87, "HISS": 2.08, "r²SCAN": 1.83, "r²SCAN+rVV10": 1.82, "RPBE": 1.71}], "agreement": {"margin": 0.05, "all methods": {"on_each_member's_sign": {"agree": 2, "disagree": 0}, "on_each_pair's_order": {"agree": 1, "disagree": 0}}, "HISS against HSE06": {"on_each_member's_sign": {"agree": 2, "disagree": 0}, "on_each_pair's_order": {"agree": 1, "disagree": 0}, "mean_difference": 0.185, "mean_absolute_difference_as_percent_of_the_mean_size": 7.7, "mean_absolute_difference_in_changes_between_members_as_percent_of_their_mean_size": 4.7}, "r²SCAN against HSE06": {"on_each_member's_sign": {"agree": 2, "disagree": 0}, "on_each_pair's_order": {"agree": 1, "disagree": 0}, "mean_difference": -0.01, "mean_absolute_difference_as_percent_of_the_mean_size": 1.2, "mean_absolute_difference_in_changes_between_members_as_percent_of_their_mean_size": 5.6}, "r²SCAN+rVV10 against HSE06": {"on_each_member's_sign": {"agree": 2, "disagree": 0}, "on_each_pair's_order": {"agree": 1, "disagree": 0}, "mean_difference": -0.015, "mean_absolute_difference_as_percent_of_the_mean_size": 1.5, "mean_absolute_difference_in_changes_between_members_as_percent_of_their_mean_size": 6.5}, "RPBE against HSE06": {"on_each_member's_sign": {"agree": 2, "disagree": 0}, "on_each_pair's_order": {"agree": 1, "disagree": 0}, "mean_difference": -0.105, "mean_absolute_difference_as_percent_of_the_mean_size": 4.4, "mean_absolute_difference_in_changes_between_members_as_percent_of_their_mean_size": 10.3}}}, {"quantity": "the reaction energy, in eV", "methods_and_checks": ["Plane-wave PAW DFT, with waves that fade out about a cutoff of 510 eV and end at 561, the one k-point (¼, ¼, ¼) and 0.01 eV of Gaussian smearing. A learned potential proposed each route, and r²SCAN and HSE06 each relaxed its ends and its elastic band, unless a member's note says otherwise. The other hybrids are single points on HSE06's path, and the other functionals on r²SCAN's. Each member has its own lowest route, so the partner atoms can differ, as well as what the series changes. A route has a start and an end. Each is this route's own local minimum, with the reactants or the products side by side, and their lowest form can lie well under it. Against 10 measured activation energies of H₂'s reaction with dangling bonds and of the H's loss, with zero-point terms, HSE06 was 0.35 eV off on average (16% of their size). That missed our marks, but beat predicting no change between like cases. The others' mean misses were: HISS 0.36 eV (17%), r²SCAN 0.39 eV (18%). At the Si and Ge of a channel, its barriers counted from H₂ in the gas were on average 0.33 eV too low (21%), and its energies to free an H atom 0.48 eV too high (18%). Some of the measured barriers count from H₂ dissolved in the oxide, which could move that first error by 0.1 eV (6%) either way. Those are all in Si, SiGe, SiC or SiO₂, and no other material's, passivant's or step's energy was checked."], "members": [{"member": "0%: a dangling bond on N, backed by two Si and one Ga, with GaN", "HSE06": 0.0, "HISS": 0.0, "r²SCAN": 0.0, "r²SCAN+rVV10": 0.0, "RPBE": 0.0}, {"member": "25%: a dangling bond on N, backed by two Si and one Ga, with Al₀.₂₅Ga₀.₇₅N", "note": "In HSE06 and r²SCAN the program warned that an end may lie above its minimum, which would make the barrier from it too low. In HSE06 the path passes a well of at least 1.41 eV, so it is more than one step, and only one of its tops was climbed. In HSE06 the path dips at least 0.94 eV under its start on that side of the top, so the barrier from that dip is higher. In r²SCAN the path passes a well of at least 1.35 eV, so it is more than one step, and only one of its tops was climbed. In r²SCAN the path dips at least 0.97 eV under its start on that side of the top, so the barrier from that dip is higher.", "HSE06": -0.2, "HISS": -0.2, "r²SCAN": -0.2, "r²SCAN+rVV10": -0.2, "RPBE": -0.23}], "agreement": {"margin": 0.05, "all methods": {"on_each_member's_sign": {"agree": 1, "disagree": 0, "too_close_to_tell": 1}, "on_each_pair's_order": {"agree": 1, "disagree": 0}}, "HISS against HSE06": {"on_each_member's_sign": {"agree": 1, "disagree": 0, "too_close_to_tell": 1}, "on_each_pair's_order": {"agree": 1, "disagree": 0}, "mean_difference": 0.0, "mean_absolute_difference_as_percent_of_the_mean_size": 0.0, "mean_absolute_difference_in_changes_between_members_as_percent_of_their_mean_size": 0.0}, "r²SCAN against HSE06": {"on_each_member's_sign": {"agree": 1, "disagree": 0, "too_close_to_tell": 1}, "on_each_pair's_order": {"agree": 1, "disagree": 0}, "mean_difference": 0.0, "mean_absolute_difference_as_percent_of_the_mean_size": 0.0, "mean_absolute_difference_in_changes_between_members_as_percent_of_their_mean_size": 0.0}, "r²SCAN+rVV10 against HSE06": {"on_each_member's_sign": {"agree": 1, "disagree": 0, "too_close_to_tell": 1}, "on_each_pair's_order": {"agree": 1, "disagree": 0}, "mean_difference": 0.0, "mean_absolute_difference_as_percent_of_the_mean_size": 0.0, "mean_absolute_difference_in_changes_between_members_as_percent_of_their_mean_size": 0.0}, "RPBE against HSE06": {"on_each_member's_sign": {"agree": 1, "disagree": 0, "too_close_to_tell": 1}, "on_each_pair's_order": {"agree": 1, "disagree": 0}, "mean_difference": -0.015, "mean_absolute_difference_as_percent_of_the_mean_size": 15.0, "mean_absolute_difference_in_changes_between_members_as_percent_of_their_mean_size": 15.0}}}, {"quantity": "the top's height over the separated reactants, with the site neutral, any molecule in the gas and any carrier at the band edge of the material that each member names, in eV", "methods_and_checks": ["Plane-wave PAW DFT, with waves that fade out about a cutoff of 510 eV and end at 561, the one k-point (¼, ¼, ¼) and 0.01 eV of Gaussian smearing. A learned potential proposed each route, and r²SCAN and HSE06 each relaxed its ends and its elastic band, unless a member's note says otherwise. The other hybrids are single points on HSE06's path, and the other functionals on r²SCAN's. Each member has its own lowest route, so the partner atoms can differ, as well as what the series changes. A route has a start and an end. Each is this route's own local minimum, with the reactants or the products side by side, and their lowest form can lie well under it. Against 10 measured activation energies of H₂'s reaction with dangling bonds and of the H's loss, with zero-point terms, HSE06 was 0.35 eV off on average (16% of their size). That missed our marks, but beat predicting no change between like cases. The others' mean misses were: HISS 0.36 eV (17%), r²SCAN 0.39 eV (18%). At the Si and Ge of a channel, its barriers counted from H₂ in the gas were on average 0.33 eV too low (21%), and its energies to free an H atom 0.48 eV too high (18%). Some of the measured barriers count from H₂ dissolved in the oxide, which could move that first error by 0.1 eV (6%) either way. Those are all in Si, SiGe, SiC or SiO₂, and no other material's, passivant's or step's energy was checked."], "members": [{"member": "0%: a dangling bond on N, backed by two Si and one Ga, with GaN", "HSE06": 3.84, "HISS": 4.01, "r²SCAN": 3.78, "r²SCAN+rVV10": 3.66, "RPBE": 4.06}, {"member": "25%: a dangling bond on N, backed by two Si and one Ga, with Al₀.₂₅Ga₀.₇₅N", "note": "In HSE06 and r²SCAN the program warned that an end may lie above its minimum, which would make the barrier from it too low. In HSE06 the path passes a well of at least 1.41 eV, so it is more than one step, and only one of its tops was climbed. In HSE06 the path dips at least 0.94 eV under its start on that side of the top, so the barrier from that dip is higher. In r²SCAN the path passes a well of at least 1.35 eV, so it is more than one step, and only one of its tops was climbed. In r²SCAN the path dips at least 0.97 eV under its start on that side of the top, so the barrier from that dip is higher.", "HSE06": 3.63, "HISS": 3.84, "r²SCAN": 3.57, "r²SCAN+rVV10": 3.45, "RPBE": 3.79}], "agreement": {"margin": 0.05, "all methods": {"on_each_member's_sign": {"agree": 2, "disagree": 0}, "on_each_pair's_order": {"agree": 1, "disagree": 0}}, "HISS against HSE06": {"on_each_member's_sign": {"agree": 2, "disagree": 0}, "on_each_pair's_order": {"agree": 1, "disagree": 0}, "mean_difference": 0.19, "mean_absolute_difference_as_percent_of_the_mean_size": 5.1, "mean_absolute_difference_in_changes_between_members_as_percent_of_their_mean_size": 19.0}, "r²SCAN against HSE06": {"on_each_member's_sign": {"agree": 2, "disagree": 0}, "on_each_pair's_order": {"agree": 1, "disagree": 0}, "mean_difference": -0.06, "mean_absolute_difference_as_percent_of_the_mean_size": 1.6, "mean_absolute_difference_in_changes_between_members_as_percent_of_their_mean_size": 0.0}, "r²SCAN+rVV10 against HSE06": {"on_each_member's_sign": {"agree": 2, "disagree": 0}, "on_each_pair's_order": {"agree": 1, "disagree": 0}, "mean_difference": -0.18, "mean_absolute_difference_as_percent_of_the_mean_size": 4.8, "mean_absolute_difference_in_changes_between_members_as_percent_of_their_mean_size": 0.0}, "RPBE against HSE06": {"on_each_member's_sign": {"agree": 2, "disagree": 0}, "on_each_pair's_order": {"agree": 1, "disagree": 0}, "mean_difference": 0.19, "mean_absolute_difference_as_percent_of_the_mean_size": 5.1, "mean_absolute_difference_in_changes_between_members_as_percent_of_their_mean_size": 28.6}}}]}